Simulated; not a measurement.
{"formula": "PdAu3In3Sn3", "space_group": "P3m1", "property": "Mössbauer parameters", "of": {"nucleus": "197Au"}, "method": {"name": "r²SCAN", "program": "dft", "known_error": "Those of linear gold(I) were 11 to 38% too small, and those of square-planar gold(III) up to 1.9 mm/s off, most of all where the measured one is near zero."}, "notes": ["Spin–orbit coupling is left out, which can move the gradients at and beside Au, In and Sn. In our tests it moved some heavy elements' by next to nothing, and Bi's in Bi₂Se₃ by over half.", "The line was fitted to shifts from −1.47 to +2.45 mm/s, so one outside that range may be further off."], "values": {"sites": {"Au1": {"isomer_shift_mm_per_s": null, "quadrupole_splitting_mm_per_s": -1.34, "Vzz_1e21_V_per_m2": -12.7, "asymmetry": 0, "Vzz_axis": "along c (along its bonds to In and Pd)"}, "Au2": {"isomer_shift_mm_per_s": null, "quadrupole_splitting_mm_per_s": -0.55, "Vzz_1e21_V_per_m2": -5.15, "asymmetry": 0, "Vzz_axis": "along c (along its bonds to Au and In)"}, "Au3": {"isomer_shift_mm_per_s": null, "quadrupole_splitting_mm_per_s": -0.49, "Vzz_1e21_V_per_m2": -4.59, "asymmetry": 0, "Vzz_axis": "along c (along its bonds to Au and In)"}}}, "structure": {"cell": {"a": 4.46, "c": 13.313}, "sites": [["Pd", "1a", 0, 0, 0], ["Au", "1a", 0, 0, 0.2068], ["Au", "1b", "1/3", "2/3", 0.4998], ["Au", "1b", "1/3", "2/3", 0.7132], ["In", "1a", 0, 0, 0.421], ["In", "1b", "1/3", "2/3", 0.283], ["In", "1b", "1/3", "2/3", 0.9332], ["Sn", "1a", 0, 0, 0.7954], ["Sn", "1c", "2/3", "1/3", 0.0941], ["Sn", "1c", "2/3", "1/3", 0.603]], "relaxed_in": "r²SCAN", "starting_structure": "a calculated one, made by putting other elements into a structure from the Materials Project or the Crystallography Open Database and relaxing it with the learned potential PET-OMat"}, "ground_state": {"method": "r²SCAN", "program": "dft", "energy_above_hull_meV_per_atom": 17, "magnetic_order": "none"}, "notes_on_the_results": {"notes": ["The parameters are for atoms at rest. Velocities are for the γ ray of 77.3 keV. The splitting has the sign of eQVzz, for the ground level's tabulated quadrupole moment Q of +547 mb (Stone, IAEA, INDC(NDS)-0833, 2021). A site's number counts its element's sites in the structure's order.", "At Au1 the isomer shift comes out as +3.28 mm/s.", "At Au2 the isomer shift comes out as +3.42 mm/s.", "At Au3 the isomer shift comes out as +2.95 mm/s.", "By Löwdin's projections in the DFT code, Au1's d orbitals hold 9.60 electrons, and dxy + dx²−y² − (dxz + dyz)/2 − dz² is +0.01, with z along the axis of Vzz; Au2's d orbitals hold 9.60 electrons, and dxy + dx²−y² − (dxz + dyz)/2 − dz² is 0.00, with z along the axis of Vzz; Au3's d orbitals hold 9.60 electrons, and dxy + dx²−y² − (dxz + dyz)/2 − dz² is 0.00, with z along the axis of Vzz. These counts move charge from anions to cations, so they compare only between sites with like neighbours, and to about 0.03 electron. A positive imbalance makes Vzz more positive, but uneven p orbitals, which aren't counted, often outweigh it.", "The isomer shift is against a source in Pt, from the density at the nucleus by a straight line that is fitted to the measured shifts of 12 sites. It misses those by nearly a fifth of their range, so the shift isn't given as a value."]}, "run_times": {"this_property": ["r²SCAN single point with electric field gradients (10 atoms, 1,944 k-points): 76 s on 4 vCPUs (Intel Xeon).", "r²SCAN single point with electric field gradients on a coarser k-mesh as a check (10 atoms, 980 k-points): 2.1 min on 4 vCPUs (Intel Xeon).", "r²SCAN single point (10 atoms, 484 k-points): 51 s on 4 vCPUs (AMD EPYC).", "Together these used 17 vCPU-minutes."]}}